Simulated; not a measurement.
{"material": "amorphous Ge₂₄As₇Se₄₀Te₂₉", "nominal_atomic_percent": {"As": 7.0, "Ge": 24.0, "Se": 40.0, "Te": 29.0}, "how_its_cells_were_made": "A learned potential (a NEP) cooled 6 melts of about 100 atoms (starting temperature 1200 K) at 0.7 K/ps, under 0.3 GPa, and another, PET-MAD, annealed them. VASP, in r²SCAN+rVV10 without spin, then relaxed each glass's atoms and volume at 0 K. The melts were cooled under a load, which was chosen to bring six trial glasses near their measured densities. So fast a quench leaves more disorder than a real glass has, and the composition may really crystallise or unmix.", "cell": "Number 5 of 6. One cell's values scatter about the glass's.", "atoms_in_the_cell": {"As": 6, "Ge": 24, "Se": 40, "Te": 29}, "structure": {"method": "A learned potential's quench, last relaxed in r²SCAN+rVV10 by our DFT code.", "cubic_cell_side_angstrom": 14.779, "positions_angstrom": {"As": [[8.11, 8.51, 6.04], [13.06, 6.47, 10.09], [9.9, 12.63, 8.13], [8.38, 14.48, 8.78], [7.43, 1.63, 13.04], [5.51, 6.32, 12.04]], "Ge": [[6.25, 11.67, 9.29], [14.58, 1.71, 6.23], [0.11, 4.18, 8.64], [8.82, 7.8, 12.05], [12.97, 8.54, 4.42], [11.68, 2.31, 4.15], [11.59, 10.54, 10.28], [5.17, 11.22, 5.74], [12.84, 7.86, 8.03], [2.34, 11.76, 0.28], [9.66, 13.08, 0.39], [3.71, 0.5, 0.06], [2.52, 11.48, 8.44], [11.27, 1.09, 7.54], [3.0, 1.98, 7.48], [14.45, 10.26, 13.0], [0.54, 8.51, 1.33], [5.97, 2.48, 6.88], [13.0, 3.47, 0.7], [14.74, 9.38, 7.32], [0.32, 1.46, 13.49], [10.76, 9.81, 13.9], [11.79, 0.28, 13.9], [6.98, 3.81, 10.09]], "Se": [[6.88, 12.22, 7.07], [2.6, 1.01, 12.82], [9.69, 10.27, 11.78], [2.39, 13.89, 1.43], [13.48, 0.78, 4.35], [0.72, 6.26, 9.54], [3.0, 12.02, 6.18], [5.19, 5.34, 9.85], [9.12, 10.77, 0.58], [4.07, 3.86, 6.47], [8.83, 4.56, 11.37], [13.75, 9.66, 10.79], [10.84, 3.04, 6.24], [10.08, 13.72, 12.93], [14.6, 1.68, 1.02], [10.16, 1.13, 9.65], [4.08, 12.26, 10.06], [7.65, 13.07, 10.64], [0.84, 8.35, 13.74], [0.48, 8.7, 5.08], [0.66, 12.76, 9.09], [9.99, 1.27, 2.82], [1.3, 10.65, 2.11], [7.85, 3.43, 7.92], [12.6, 4.24, 9.28], [10.71, 13.93, 6.29], [6.23, 1.72, 10.96], [14.34, 3.34, 12.24], [13.67, 14.59, 12.52], [10.86, 9.22, 8.45], [13.52, 1.01, 8.26], [12.7, 11.12, 14.3], [6.65, 8.04, 14.57], [11.54, 12.88, 9.89], [4.92, 0.7, 8.06], [1.84, 0.56, 6.0], [0.21, 4.05, 6.25], [1.3, 11.99, 12.91], [10.71, 7.48, 13.84], [1.97, 9.17, 8.59]], "Te": [[14.31, 5.16, 14.01], [5.76, 10.04, 2.07], [5.58, 8.69, 5.38], [4.5, 8.6, 11.28], [6.24, 3.57, 14.38], [11.82, 6.73, 5.92], [6.08, 14.19, 13.75], [8.14, 6.0, 5.18], [3.18, 5.69, 13.09], [12.43, 4.53, 3.01], [7.61, 14.48, 1.29], [10.96, 2.7, 14.05], [8.09, 2.95, 3.35], [1.77, 6.47, 2.32], [11.67, 10.8, 4.7], [9.25, 9.73, 3.95], [11.92, 13.88, 1.47], [6.74, 1.09, 4.87], [4.81, 11.11, 14.49], [8.14, 6.76, 1.36], [6.67, 9.14, 9.6], [6.16, 5.96, 3.19], [12.81, 7.96, 1.88], [13.96, 11.88, 7.2], [4.73, 2.35, 1.53], [9.77, 6.53, 9.85], [4.03, 6.94, 0.73], [1.8, 2.52, 9.69], [5.57, 12.46, 3.55]]}}, "density": {"method": "The volume that VASP's r²SCAN+rVV10 gave after the learned potential's quench.", "known_error": "It was about 4% under the measured density in 32 chalcogenide glasses and films.", "g_per_cm3": 4.66}, "thermal_conductivity": {"method": "Calculated by the harmonic theory of Allen and Feldman, in r²SCAN+rVV10 without spin, by our plane-wave PAW DFT code. That relaxed the cell's atoms again at its volume, to 0.003 eV/Å, and found its force constants by perturbation theory, at 300 eV and Γ. They were interpolated to 4×4×4 wavevectors, with the long-ranged forces of the Born charges. A mode's diffusivity sums its couplings to the others by the heat flux, and we gave that sum's delta function a Gaussian's standard deviation of 0.35 meV, which is four spacings of the lower half of the modes. The modes have Bose–Einstein statistics, and the structure is frozen at every temperature. Anharmonicity, the long free paths of sound waves, any electrons' heat and a film's interfaces are left out.", "known_error": "It usually reads low, and it failed its check on changes. For about 35 chalcogenide glasses and films at room temperature, it gave a median of about 0.75 of the measured value, and 0.6 to 1.15 for eight in ten. Most bulk selenides read about 0.7, as did Ge₂Sb₂Te₅, the best-measured film, while one laboratory's films and two Te-rich glasses mostly read high. It followed the changes among bulk Ge–Ga–Se glasses, but among like tellurides it did worse than assuming none. Other temperatures are unchecked, and many such glasses soften or crystallise below 600 K.", "at_300_k_w_per_m_k": 0.125, "along_x_y_and_z_at_300_k_w_per_m_k": [0.138, 0.123, 0.114], "by_temperature_w_per_m_k": {"100 K": 0.115, "150 K": 0.121, "200 K": 0.123, "250 K": 0.124, "300 K": 0.125, "400 K": 0.126, "500 K": 0.126, "600 K": 0.126}}, "dielectric_response": {"method": "Perturbation theory in r²SCAN+rVV10 by our DFT code, on one shifted k-point, with the ions' part from the harmonic modes at Γ. One soft mode can dominate that part in a cell.", "known_error": "These weren't checked against measurements, and defect levels in a quenched cell's gap can inflate them. In 99 chalcogenide cells the electronic constant was a median 6% above that of a method in VASP, and the static one 9%.", "electronic_dielectric_constant": 9.06, "static_dielectric_constant": 13.2, "mean_born_charges_e": {"As": 1.12, "Ge": 2.42, "Se": -1.44, "Te": -0.25}}, "run_times": ["r²SCAN+rVV10 relaxation, perturbation theory with a field and Allen–Feldman sums in our DFT code (99 atoms): 1,006 s on 16 vCPUs (AMD EPYC)."]}